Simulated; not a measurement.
{"material": "amorphous SiO₂/largely crystalline HfO₂ with an oxide layer of 50% La and 50% Mg", "family": "dipole layers between amorphous silica and largely crystalline hafnia", "design": {"dopant": "La", "codopant": "Mg", "share": 50}, "added_cations_1e14_per_cm2": {"La": 3.63, "Mg": 3.63}, "method": "Learned potentials made this structure. NEP89 quenched the two films, and PET-MAD relaxed them, and then, with every mass set to 25 u, melted the middle of the stack at 5000 K, held it at 3200 K for 4.5 ps, cooled it to 1400 K in 9 ps and then to 100 K, and relaxed it. r²SCAN at 500 eV (PAW, Γ point, dipole correction) then relaxed it for up to 12 steps, towards 0.12 eV/Å. Atoms tagged 0 stayed where the potentials put them, and those tagged 2 moved as one body. The undoped stacks' and crystalline oxides' values were calculated beforehand in the DFT code, with the same PAW files. A threshold shift is the vacuum step of a blank, which is the same stack with a layer of HfO₂, less this stack's.", "check_against_measurements": "This method missed its check: for six elements, differences between mean shifts were 0.32 V off, where 0.25 was allowed and predicting no change gives 0.44. That supports a large change's direction, and not its size. The other quantities are unchecked.", "limits": "There is no silicon channel, gate metal or fixed charge, and the layer was put at the interface by hand. The potentials have no explicit long-range electrostatics. PET-MAD's energies favour large dipoles more than r²SCAN's do, so it probably exaggerates differences between layers. The slab's free faces can set its gap. The melt's height is fixed by an assumed volume for each oxide, which the added thickness mostly repeats.", "note": "This is one small glass. Its step scatters from glass to glass by 0.6 to 1.2 V, depending on the layer, so only the mean of many is a prediction. A state's shares are as the DFT code divides it among the atoms, and another division would give other shares.", "zero_of_the_shifts": "The blank only adds HfO₂ to HfO₂, which should shift nothing, yet its vacuum step lies 0.26 ± 0.05 V from that of the stack with no layer, for an unknown cause. So the zero of these shifts is unsure by about that much, and those from the blank were mostly more negative than the measured ones.", "threshold_shift_of_all_cells_V": {"mean": -0.512, "standard_error": 0.077, "cells": 128, "mean_from_the_stack_with_no_layer": -0.247}, "r2SCAN": {"vacuum_step_hafnia_less_silica_eV": 0.417, "slab_gap_eV": 2.771, "highest_filled_state_shares": {"O": 0.95, "Si": 0.0, "Hf": 0.04, "La": 0.0, "Mg": 0.0}, "lowest_empty_state_shares": {"O": 0.51, "Si": 0.46, "Hf": 0.0, "La": 0.0, "Mg": 0.03}, "threshold_shift_V": -2.208, "largest_force_left_eV_per_angstrom": 0.091, "dopants": {"La": {"effective_coordination_number": 4.97, "oxygen_bond_angstrom": 2.404, "share_of_its_oxygens_on_Si": 0.26, "share_of_its_oxygens_on_Hf": 0.74}, "Mg": {"effective_coordination_number": 4.65, "oxygen_bond_angstrom": 2.016, "share_of_its_oxygens_on_Si": 0.28, "share_of_its_oxygens_on_Hf": 0.72}}, "Si_O_Si_bridges": 44, "oxygens_on_one_Si": 7, "O_O_bonds": 0}, "structure_from_the_learned_potentials": {"cell_angstrom": [10.5, 10.5, 29.0], "elements": "O O Si O Si O Si O O O O Si O Si O O Si O O O O O O Si O O O O Si O O O Si Si Si O O Si O O Si O Si O O Si Si O O Si O Si Si O Si Si O O O O O O O O O O O Si O O Si Si Hf O O Hf O Hf Hf O O O O O O Hf O Hf O O O O O Hf Hf O Hf Hf O O Hf Hf O O Hf Hf Hf O O Hf O Hf O O O O O O Hf Hf O O O Hf O Hf O O O O O O O O O O O O Hf O O O Hf Hf La O O O La Mg Mg O La O La O Mg O O O Mg O", "tags": "111000110001001010101111110011110111101001001100010100001011100110110101222222112212222211212222122111211211212111222212121211211121111121121121111111111111111111", "positions_angstrom": [[6.881, 2.503, 10.317], [3.404, 5.632, 9.991], [0.554, 6.284, 10.893], [10.055, 2.446, 9.031], [4.059, 4.326, 6.081], [10.076, 6.903, 7.873], [3.393, 6.244, 11.492], [6.993, 2.17, 14.805], [9.13, 8.247, 5.994], [6.52, 6.773, 7.836], [8.006, 0.011, 5.926], [4.475, 8.842, 10.611], [5.602, 4.932, 6.015], [1.937, 6.441, 5.773], [1.148, 7.384, 9.837], [5.473, 0.71, 6.664], [6.3, 5.38, 12.016], [7.048, 4.171, 8.068], [7.156, 6.782, 12.321], [9.766, 10.467, 7.779], [8.946, 0.415, 10.271], [5.433, 7.903, 9.755], [3.467, 9.538, 9.467], [3.298, 0.61, 9.38], [4.771, 3.483, 9.461], [8.011, 7.829, 9.952], [3.003, 5.303, 5.235], [2.064, 6.485, 7.399], [8.744, 0.307, 11.877], [6.81, 4.063, 12.865], [2.03, 3.437, 9.354], [4.685, 5.621, 12.299], [3.913, 1.186, 6.508], [8.33, 7.68, 11.551], [6.397, 3.777, 9.531], [5.307, 9.927, 11.426], [9.773, 6.919, 11.666], [9.46, 9.825, 6.289], [6.571, 5.134, 10.445], [7.665, 1.368, 8.121], [1.809, 9.397, 6.031], [8.337, 9.21, 12.188], [6.841, 5.403, 7.013], [6.835, 9.361, 8.04], [7.475, 1.213, 12.473], [0.534, 3.366, 9.979], [6.793, 7.977, 8.895], [0.389, 10.054, 5.506], [3.007, 0.001, 5.798], [3.663, 1.661, 13.86], [3.948, 2.685, 5.789], [3.405, 4.266, 9.121], [1.074, 7.456, 8.234], [0.328, 6.162, 5.468], [9.141, 1.09, 8.796], [9.542, 6.713, 6.346], [0.024, 2.953, 14.023], [3.537, 4.511, 7.562], [2.195, 1.576, 13.128], [6.321, 1.123, 18.129], [0.059, 4.924, 10.153], [3.166, 1.264, 7.953], [1.465, 8.93, 7.594], [0.597, 2.742, 11.442], [3.6, 7.862, 11.557], [2.218, 7.992, 5.269], [10.119, 0.7, 12.63], [6.635, 2.476, 13.309], [8.254, 5.712, 6.233], [3.536, 1.426, 10.642], [6.946, 0.243, 7.17], [0.633, 1.989, 12.885], [9.872, 8.811, 23.327], [2.868, 2.314, 21.758], [8.117, 4.718, 23.754], [8.12, 0.904, 22.239], [9.866, 2.316, 21.756], [4.619, 0.904, 22.242], [2.968, 7.501, 16.216], [4.591, 8.947, 19.958], [2.868, 7.562, 21.742], [1.12, 9.956, 23.759], [6.292, 9.125, 18.022], [8.123, 9.96, 23.76], [9.87, 5.035, 21.939], [6.37, 8.813, 23.331], [6.368, 10.289, 21.95], [1.122, 6.15, 22.222], [8.768, 4.609, 16.207], [8.113, 1.46, 20.104], [4.616, 9.96, 23.765], [1.224, 8.432, 16.015], [9.875, 7.562, 21.739], [2.87, 3.567, 23.34], [6.369, 3.571, 23.335], [8.118, 2.274, 23.711], [8.217, 5.311, 18.006], [9.868, 3.568, 23.338], [9.871, 10.289, 21.943], [6.838, 4.016, 18.622], [2.901, 2.269, 19.645], [3.051, 4.407, 15.926], [4.621, 2.272, 23.715], [1.276, 4.135, 16.781], [6.429, 7.806, 19.644], [1.12, 0.903, 22.238], [10.005, 2.295, 19.661], [8.093, 8.995, 19.951], [1.12, 7.514, 23.698], [9.771, 7.91, 19.551], [1.12, 4.712, 23.755], [0.885, 5.161, 18.529], [3.648, 2.937, 14.815], [1.126, 8.815, 19.433], [6.37, 5.036, 21.934], [8.123, 7.52, 23.693], [6.365, 2.315, 21.755], [2.872, 5.032, 21.941], [2.875, 7.718, 19.583], [8.12, 6.153, 22.22], [4.421, 5.487, 16.693], [4.621, 4.716, 23.756], [2.434, 6.456, 17.967], [2.87, 8.811, 23.33], [3.338, 8.879, 17.758], [4.705, 10.309, 18.48], [1.116, 2.269, 23.712], [4.657, 6.413, 19.993], [1.129, 6.371, 20.156], [4.635, 1.085, 20.155], [6.372, 7.565, 21.741], [9.569, 4.085, 18.904], [4.397, 3.498, 19.227], [10.092, 0.174, 15.487], [1.113, 1.071, 20.084], [3.106, 1.104, 18.011], [4.623, 7.519, 23.693], [2.33, 5.941, 14.947], [6.243, 2.428, 19.598], [2.87, 10.287, 21.946], [8.137, 6.415, 20.023], [1.377, 3.541, 19.593], [4.62, 6.151, 22.221], [9.472, 8.837, 15.712], [5.788, 9.496, 13.903], [4.047, 0.269, 14.512], [7.471, 9.002, 15.394], [9.664, 1.301, 17.975], [10.452, 5.409, 14.745], [6.273, 7.894, 16.509], [7.997, 10.41, 18.528], [9.41, 9.052, 17.743], [1.148, 10.296, 17.562], [9.522, 7.278, 14.509], [9.04, 2.209, 15.867], [4.705, 8.071, 15.337], [5.484, 1.388, 11.054], [9.932, 6.517, 17.998], [5.068, 2.038, 12.88], [1.809, 5.99, 11.944], [5.126, 5.175, 18.488], [6.62, 6.6, 17.905]]}, "structure_after_r2SCAN": {"cell_angstrom": [10.5, 10.5, 29.0], "elements": "O O Si O Si O Si O O O O Si O Si O O Si O O O O O O Si O O O O Si O O O Si Si Si O O Si O O Si O Si O O Si Si O O Si O Si Si O Si Si O O O O O O O O O O O Si O O Si Si Hf O O Hf O Hf Hf O O O O O O Hf O Hf O O O O O Hf Hf O Hf Hf O O Hf Hf O O Hf Hf Hf O O Hf O Hf O O O O O O Hf Hf O O O Hf O Hf O O O O O O O O O O O O Hf O O O Hf Hf La O O O La Mg Mg O La O La O Mg O O O Mg O", "tags": "111000110001001010101111110011110111101001001100010100001011100110110101222222112212222211212222122111211211212111222212121211211121111121121121111111111111111111", "positions_angstrom": [[6.895, 2.493, 10.288], [3.384, 5.634, 9.992], [0.567, 6.279, 10.913], [10.055, 2.446, 9.031], [4.059, 4.326, 6.081], [10.076, 6.903, 7.873], [3.405, 6.237, 11.501], [7.121, 2.096, 14.762], [9.13, 8.247, 5.994], [6.52, 6.773, 7.836], [8.006, 0.011, 5.926], [4.519, 8.848, 10.701], [5.602, 4.932, 6.015], [1.937, 6.441, 5.773], [1.153, 7.366, 9.833], [5.473, 0.71, 6.664], [6.337, 5.393, 12.009], [7.048, 4.171, 8.068], [7.202, 6.785, 12.294], [9.766, 10.467, 7.779], [8.986, 0.402, 10.261], [5.463, 7.924, 9.795], [3.546, 9.589, 9.533], [3.37, 0.656, 9.403], [4.789, 3.525, 9.433], [8.039, 7.836, 9.922], [3.003, 5.303, 5.235], [2.064, 6.485, 7.399], [8.809, 0.313, 11.869], [6.857, 4.092, 12.878], [2.034, 3.433, 9.336], [4.714, 5.607, 12.273], [3.913, 1.186, 6.508], [8.351, 7.695, 11.526], [6.404, 3.777, 9.533], [5.358, 9.887, 11.562], [9.796, 6.944, 11.667], [9.46, 9.825, 6.289], [6.606, 5.126, 10.443], [7.665, 1.368, 8.121], [1.809, 9.397, 6.031], [8.384, 9.222, 12.163], [6.841, 5.403, 7.013], [6.835, 9.361, 8.04], [7.523, 1.229, 12.408], [0.549, 3.347, 9.995], [6.793, 7.977, 8.895], [0.389, 10.054, 5.506], [3.007, 0.001, 5.798], [3.709, 1.753, 13.878], [3.948, 2.685, 5.789], [3.407, 4.269, 9.126], [1.074, 7.456, 8.234], [0.328, 6.162, 5.468], [9.141, 1.09, 8.796], [9.542, 6.713, 6.346], [0.097, 3.057, 13.989], [3.537, 4.511, 7.562], [2.247, 1.546, 13.144], [6.962, 1.374, 18.165], [0.075, 4.906, 10.191], [3.166, 1.264, 7.953], [1.465, 8.93, 7.594], [0.666, 2.68, 11.427], [3.576, 7.847, 11.543], [2.218, 7.992, 5.269], [10.154, 0.715, 12.655], [6.719, 2.507, 13.3], [8.254, 5.712, 6.233], [3.695, 1.497, 10.628], [6.946, 0.243, 7.17], [0.686, 2.005, 12.924], [10.516, 9.057, 23.4], [3.512, 2.56, 21.831], [8.761, 4.964, 23.826], [8.764, 1.149, 22.311], [10.51, 2.562, 21.828], [5.263, 1.149, 22.314], [3.396, 7.938, 16.249], [5.187, 9.188, 20.027], [3.512, 7.807, 21.814], [1.764, 10.201, 23.832], [6.877, 9.35, 18.104], [8.767, 10.206, 23.832], [10.514, 5.28, 22.012], [7.014, 9.058, 23.404], [7.012, 10.534, 22.022], [1.766, 6.395, 22.294], [9.301, 4.743, 16.306], [8.774, 1.685, 20.182], [5.26, 10.205, 23.837], [1.711, 8.891, 16.061], [10.519, 7.808, 21.812], [3.514, 3.813, 23.412], [7.013, 3.816, 23.407], [8.762, 2.52, 23.783], [8.832, 5.556, 18.101], [10.512, 3.814, 23.41], [10.515, 10.534, 22.016], [7.529, 4.203, 18.709], [3.575, 2.558, 19.737], [3.598, 4.687, 15.85], [5.265, 2.518, 23.788], [1.822, 4.53, 16.735], [7.015, 8.029, 19.717], [1.764, 1.148, 22.31], [10.649, 2.613, 19.736], [8.696, 9.232, 20.043], [1.764, 7.759, 23.77], [10.361, 8.172, 19.628], [1.764, 4.958, 23.828], [1.518, 5.463, 18.539], [3.646, 3.167, 14.61], [1.714, 9.069, 19.507], [7.014, 5.281, 22.006], [8.767, 7.765, 23.765], [7.009, 2.56, 21.827], [3.516, 5.278, 22.014], [3.491, 7.981, 19.64], [8.764, 6.398, 22.292], [5.155, 5.099, 16.778], [5.265, 4.962, 23.828], [3.122, 6.751, 17.919], [3.514, 9.056, 23.402], [3.868, 9.217, 17.845], [5.308, 10.565, 18.554], [1.76, 2.515, 23.784], [5.282, 6.66, 20.038], [1.826, 6.605, 20.19], [5.291, 1.293, 20.22], [7.016, 7.811, 21.813], [10.236, 4.443, 19.068], [5.123, 3.761, 19.562], [10.473, 0.506, 15.519], [1.743, 1.366, 20.139], [3.755, 1.423, 18.087], [5.267, 7.764, 23.765], [2.951, 6.352, 14.991], [6.902, 2.642, 19.7], [3.514, 10.532, 22.018], [8.757, 6.665, 20.075], [2.065, 3.795, 19.479], [5.264, 6.397, 22.293], [10.022, 9.125, 15.802], [6.164, 9.924, 14.148], [4.152, 0.451, 14.672], [7.993, 9.281, 15.442], [10.26, 1.673, 18.034], [10.966, 5.539, 14.834], [6.871, 8.131, 16.585], [8.603, 10.662, 18.665], [9.984, 9.366, 17.821], [1.707, 10.675, 17.706], [10.09, 7.448, 14.723], [9.207, 2.351, 15.983], [5.24, 8.349, 15.5], [5.618, 1.301, 11.11], [10.536, 6.807, 18.025], [5.163, 2.028, 12.899], [1.819, 5.976, 11.973], [5.766, 5.33, 18.582], [7.197, 6.802, 17.96]]}, "run_times": ["melt and quench of 2 cells with the learned potential PET-MAD, 64 runs (162 atoms): 2,331 to 4,431 s each on 4 vCPUs (AMD EPYC, Intel Xeon).", "r²SCAN relaxation, 128 runs (162 atoms): 132 to 919 s each on 16 vCPUs (AMD EPYC, Intel Xeon).", "HSE06 single point, 4 runs (162 atoms): 407 to 680 s each on 16 vCPUs (AMD EPYC, Intel Xeon)."]}